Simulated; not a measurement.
{"formula": "LiMnO2", "space_group": "I4_1/amd", "property": "band gap", "method": {"name": "HSE06, without phonons or spin–orbit coupling", "program": "dft", "known_error": "In our tests on 44 magnetic insulators of 3d metals, HSE06 missed the measured gap, mostly an edge of absorption, by 0.7 eV on average, and was usually too wide."}, "notes": ["Excitations within a partly filled d shell can absorb light far below this gap.", "Coordinates of k are in the reciprocal axes of the conventional cell.", "The remaining notes are on the crystal's structure and ground state.", "A real form can lie above another if it is made at high pressure or temperature. DFT can also misrank two forms, as r²SCAN puts rutile above anatase, and hcp Co above bcc.", "r²SCAN+U can choose the wrong magnetic order, or give one to a crystal that really has none."], "caution": "The crystal's structure or ground state is in some doubt; see the notes after the results.", "structure": {"origin_choice": 2, "cell": {"a": 5.656, "c": 9.241}, "sites": [["Li", "8c", 0, 0, 0], ["Mn", "8d", 0, 0, 0.5], ["O", "16h", 0, 0.0187, 0.2494]], "relaxed_in": "r²SCAN+U (U = 1.7 eV on Mn)", "starting_structure": "a measured one from the Crystallography Open Database"}, "values": {"band_gap_eV": 3.42, "gap_type": "direct", "valence_top_at": "zone-boundary point k = (0.5, 0.5, 0)", "conduction_bottom_at": "zone-boundary point k = (0.5, 0.5, 0)", "least_direct_gap_eV": 3.42, "sizes_of_the_largest_moments_within_atomic_spheres_μB": {"Mn": 3.3}}, "measured": ["Measured on LiMnO2 (Pmmn): ordered moment 3.69 μB (for Mn, 11 K, neutron powder diffraction).", "Measured on LiMnO2 (Pmmn): ordered moment 3.69 μB (for Mn, at 11 K, by neutron diffraction, on a powder)."], "ground_state": {"method": "r²SCAN+U", "program": "dft", "energy_above_hull_meV_per_atom": 17, "band_gap_eV": 1.91, "magnetic_order": "antiferromagnetic"}, "notes_on_the_results": {"notes": ["The remaining notes are on the crystal's structure and ground state.", "The crystal lies 17 meV per atom above another structure of this formula, one built by analogy with a form of LiDyO₂, in space group P2_1/c.", "In its magnetic order, a distortion strains the crystal by up to 0.2%, which is averaged out in the structure that is given."]}, "run_times": {"this_property": ["HSE06 single point with band energies (16 atoms, 4×4×4 k-mesh, bands at 2 k-points, spin-polarised): 44 s on 16 vCPUs (AMD EPYC)."]}}